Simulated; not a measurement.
{"formula": "AuV2O6", "space_group": "C2/c", "property": "Mössbauer parameters", "of": {"nucleus": "197Au"}, "method": {"name": "r²SCAN", "program": "dft", "known_error": "Those of linear gold(I) were 11 to 38% too small, and those of square-planar gold(III) up to 1.9 mm/s off, most of all where the measured one is near zero. These runs use the DFT code's usual PAW data, as the ground state did."}, "notes": ["The hyperfine field rests on the calculated magnetic order, leaves out its orbital and dipolar parts, which can be as large, and isn't given as a value. It has hardly been tested at this nucleus, and may be several times off.", "Spin–orbit coupling is left out, which can move the gradients at and beside Au. In our tests it moved some heavy elements' by next to nothing, and Bi's in Bi₂Se₃ by over half.", "The gradients are those of the magnetic state, whose order, uneven filling of the orbitals or slight distortion can give a site a gradient or an asymmetry that the structure's symmetry forbids.", "Where the asymmetry is near 1, the signs and Vzz's axis say little.", "The line was fitted to shifts from −1.47 to +2.45 mm/s, so one outside that range may be further off.", "The remaining notes are on the crystal's structure and ground state.", "r²SCAN+U can choose the wrong magnetic order, or give one to a crystal that really has none."], "caution": "The crystal's structure or ground state is in some doubt; see the notes after the results.", "structure": {"cell": {"a": 12.216, "b": 8.086, "c": 5.919, "beta": 117.43}, "sites": [["Au", "4e", 0, 0.1793, 0.25], ["V", "8f", 0.2246, 0.3964, 0.2287], ["O", "8f", 0.1248, 0.1444, 0.6274], ["O", "8f", 0.1531, 0.2121, 0.1857], ["O", "8f", 0.178, 0.4865, 0.923]], "relaxed_in": "r²SCAN+U (U = 1 eV on V)", "starting_structure": "a calculated one from the Alexandria database"}, "values": {"sites": {"Au": {"isomer_shift_mm_per_s": null, "quadrupole_splitting_mm_per_s": 0.79, "Vzz_1e21_V_per_m2": 6.66, "asymmetry": 0.84, "Vzz_axis": "along b", "contact_hyperfine_field_T": null}}}, "ground_state": {"method": "r²SCAN+U", "program": "dft", "energy_above_hull_meV_per_atom": 93, "magnetic_order": "antiferromagnetic"}, "notes_on_the_results": {"notes": ["The parameters are for atoms at rest. Velocities are for the γ ray of 77.3 keV. They are calculated without the U, on the structure and in the magnetic order that r²SCAN+U gave. The splitting has the sign of eQVzz, for the ground level's tabulated quadrupole moment Q of +547 mb (Stone, IAEA, INDC(NDS)-0833, 2021).", "At Au the isomer shift comes out as −2.54 mm/s.", "At Au the calculation gives a contact hyperfine field of size 83.2 T.", "By Löwdin's projections in the DFT code, Au's d orbitals hold 9.18 electrons, and dxy + dx²−y² − (dxz + dyz)/2 − dz² is −0.55, with z along the axis of Vzz. These counts move charge from anions to cations, so they compare only between sites with like neighbours, and to about 0.03 electron. A positive imbalance makes Vzz more positive, but uneven p orbitals, which aren't counted, often outweigh it.", "The isomer shift is against a source in Pt, from the density at the nucleus by a straight line that is fitted to the measured shifts of 12 sites. It misses those by nearly a fifth of their range, so the shift isn't given as a value.", "The remaining notes are on the crystal's structure and ground state.", "Another structure of this formula, one built by analogy with a form of CuV₂O₆, in space group P-1, lies 41 meV per atom below the crystal.", "The ground state's band edges weren't searched for again with spin–orbit coupling, so its gap with that may be too wide.", "The crystal has moments on Au, which has no U, and in our tests on such compounds the gap in r²SCAN+U was typically a third of HSE06's."]}, "run_times": {"this_property": ["r²SCAN single point with electric field gradients (36 atoms, 80 k-points, spin-polarised): 98 s on 16 vCPUs (Intel Xeon).", "r²SCAN single point, 2 runs (36 atoms, spin-polarised): 13 s (24 k-points) and 14 s (80 k-points) on 16 vCPUs (AMD EPYC).", "r²SCAN single point (36 atoms, 80 k-points, spin-polarised): 69 s on 16 vCPUs (AMD EPYC).", "Together these used 52 vCPU-minutes."]}}